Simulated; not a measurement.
{"formula": "BN", "space_group": "P6_3mc", "property": "relaxed structure and formation energy", "method": {"name": "r²SCAN", "program": "dft", "known_error": "On compounds other than oxides and halides in our tests, it missed measured formation enthalpies by 0.06 eV per atom and volumes by 1.6% on average. Its competing phases and elements may have used one too. Put on one zero, their energies agreed within 0.13 meV per atom in nine of ten, but about one magnetic run in fifty ended in another state."}, "notes": ["A learned potential took the relaxation's first steps, and DFT finished it. No distortion of lower symmetry was looked for, except any that an order of spins or orbitals brings, so the crystal may be unstable against one.", "The hull is built from a list of measured and predicted phases of these elements, in the same method. Most of those were relaxed by a learned potential and then loosely by DFT, which in a few left the potential's cell as it was.", "The formation energy is relative to α-rhombohedral B and N₂ molecules.", "The gap in r²SCAN is typically 20 to 30% too narrow, by our tests."], "structure": {"cell": {"a": 2.544, "c": 4.208}, "sites": [["B", "2b", "1/3", "2/3", 0], ["N", "2b", "1/3", "2/3", 0.3746]], "relaxed_in": "r²SCAN", "before_relaxation": {"source": "a calculated one from the Materials Project", "space_group": "P6_3mc", "cell": {"a": 2.554, "c": 4.227}, "sites": [["B", "2b", "1/3", "2/3", 0], ["N", "2b", "1/3", "2/3", 0.3744]]}}, "values": {"formation_energy_eV_per_atom": -1.301, "energy_above_hull_meV_per_atom": 78, "cohesive_energy_eV_per_atom": 6.79, "band_gap_eV": 5.75, "gap_is_direct": false, "least_direct_gap_eV": 9.0, "density_g_per_cm3": 3.49, "volume_Å3_per_atom": 5.9, "magnetic_order": "none", "dimensions_of_bonding": 3, "is_polar": true, "nearest_neighbours_Å": {"B–N": 1.56}, "neighbours": {"B": "4 N (3 at 1.56 and 1 at 1.58 Å)", "N": "4 B (3 at 1.56 and 1 at 1.58 Å)"}, "lowest_mixture_of_other_formulas": [{"formula": "B13N2", "space_group": "R-3m", "share_of_atoms": 0.577, "formation_energy_eV_per_atom": -0.229, "structure_is_from": "the Materials Project"}, {"formula": "N2", "space_group": "Pa-3", "share_of_atoms": 0.423, "formation_energy_eV_per_atom": -0.016, "structure_is_from": "the Materials Project"}], "energy_above_that_mixture_meV_per_atom": -1162}, "measured": ["Measured on BN (hexagonal, P63/mmc): band gap 6.4 eV (approximate).", "Measured on BN (phase not stated): band gap 6.4 eV (300 K, indirect).", "Measured on BN (phase not stated): cohesive energy 309 kcal/mol.", "Measured on BN (phase not stated): cohesive energy 6.68 eV per atom (bulk 3D crystal).", "Measured on BN (phase not stated): cohesive energy 1299 kJ/mol (heats of formation).", "Measured: density 3.48 g/cm³ (wurtzite, 300 K).", "Measured: density 3.49 g/cm³ (wurtzite, calculated from X-ray data).", "Measured: formation enthalpy -263.2 kJ/mol (powder, 298.15 K, fluorine bomb calorimetry).", "Measured: formation enthalpy -262 kJ/mol (w-BN (wurtzitic), 298 K, derived from measured w-BN to h-BN transformation enthalpy, differential scanning calorimetry).", "Measured on BN (hexagonal layered, P63/mmc): smallest direct gap 6.36 eV (film, 300 K, photocurrent excitation spectroscopy).", "Measured on BN (hexagonal (h-BN), P63/mmc): smallest direct gap 6.4 eV (film, 300 K, photocurrent spectroscopy).", "Measured on BN (F-43m): volume 5.91 Å³/atom (diffraction)."], "notes_on_the_results": {"notes": ["Through its 4 N, B shares corners with 12 B (B–N–B 109 to 110°).", "The crystal lies 78 meV per atom above another structure of this formula, a measured one (COD 9008997) in space group P6_3/mmc, whose strongest bonds, judged by their lengths, form layers. That structure has a formation energy of −1.379 eV per atom and 9.3 Å³ per atom, and is listed with 4 atoms in its primitive cell. On its own mesh of k-points, that structure's gap is 4.9 eV in r²SCAN.", "No moments survive from a start with parallel spins.", "The band gap is indirect, from Γ to K. The least direct gap lies at a point near k = (0.12, 0, 0). Here k is in the reciprocal axes of the conventional cell."]}, "run_times": {"relaxation_and_ground_state": ["r²SCAN single point, 2 runs (4 atoms): 4 s (486 k-points, spin-polarised) and 4 s (2,025 k-points) on 4 vCPUs (AMD EPYC).", "r²SCAN relaxation (4 atoms, 486 k-points, 5 steps): 5 s on 4 vCPUs (AMD EPYC).", "r²SCAN single point with band energies, 3 runs (4 atoms, 486 k-points): from 3 s (bands at 8 k-points) to 4 s (bands at 22 k-points) on 4 vCPUs (AMD EPYC), summing to 11 s.", "Together these used 96 vCPU-seconds."]}}